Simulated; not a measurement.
{"formula": "Cu2InAlTe4", "space_group": "I-4", "property": "point defect", "of": {"defect": "Mg on In's site"}, "method": {"name": "HSE06 supercell at one k-point, with the atoms held where r²SCAN+rVV10 left them after a search in PBEsol, and corrected for its size", "program": "VASP 6.6.1, with our DFT code for the band gap and the permittivities, and pydefect 0.10.1 for the correction", "known_error": "Only two deep acceptors' levels were checked, which were 0.06 and 0.13 eV deeper than measured."}, "notes": ["Charges from +1 to −1 were calculated, in a supercell of 48 atoms whose images lie 11.4 Å apart. There, at one mean-value k-point, away from Γ, VASP relaxed six defect structures with PBEsol, and then, with r²SCAN+rVV10, the best at each charge that the defect held. A relaxation stops, often at its first step in the second functional, once it is predicted to gain under 4 meV more in the first or 8 meV in the second, and that gain is counted. One that runs out of steps may have up to 50 meV left. The size correction (after Kumagai and Oba) uses a static permittivity of 11.6 to 11.9 by axis.", "Only the nearest neighbours are listed, so longer bonds may be left out.", "A shallow level's depth isn't the hybrid's own, since the model takes its mass and permittivity from the study in r²SCAN.", "The remaining notes are on the crystal's structure and ground state.", "r²SCAN+rVV10 puts Cu's and Ag's filled d levels too high, so such a compound's gap is typically 0.6 to 1.1 eV too narrow, and can close.", "With spin–orbit coupling a gap in r²SCAN+rVV10 is usually too narrow, so it needn't be nearer the real one than the gap without."], "caution": "Some of these results are doubtful; see the notes after them.", "structure": {"cell": {"a": 6.106, "c": 12.182}, "sites": [["Cu", "2a", 0, 0, 0], ["Cu", "2c", 0, 0.5, 0.25], ["In", "2b", 0, 0, 0.5], ["Al", "2d", 0, 0.5, 0.75], ["Te", "8g", 0.2286, 0.2372, 0.1303]], "relaxed_in": "r²SCAN+rVV10", "starting_structure": "a calculated one, made by putting other elements into a structure from the Materials Project or the Crystallography Open Database and relaxing it with the learned potential PET-OMat"}, "values": {"host_band_gap_eV": 1.55, "stable_charges": [0, -1], "transition_levels": [{"charges": "0/-1", "above_valence_band_eV": 0.05, "below_conduction_band_eV": 1.5, "kind": "shallow acceptor"}]}, "ground_state": {"method": "r²SCAN+rVV10", "program": "our DFT code", "energy_above_hull_meV_per_atom": 2, "magnetic_order": "none"}, "notes_on_the_results": {"notes": ["VASP then ran HSE06 on two of the defect's structures and on the perfect cell, with the atoms held. Those are the states that were stable in r²SCAN or might become so, and the hybrid hasn't tested any other charge. The valence-band top is the perfect cell's highest level, moved by r²SCAN's step from its k-point to the true top, and the gap of 1.5 eV is HSE06's by our DFT code. These values leave out spin–orbit coupling, which narrows the ground state's gap by 0.18 eV.", "As the Fermi level rises through the gap, the defect's charge goes from 0 to −1. (0/−1) is shallow: no deeper state of its hole was found, and a hydrogen-like model with a calculated band mass of 0.51 free-electron masses binds it by roughly 0.051 eV. No positive state was found to be stable in the gap.", "Counting from the valence-band top, the study from r²SCAN+rVV10's energies, in the same gap, has (0/−1) shallow, about 0.051 eV from the valence-band top by a hydrogen-like model.", "At a charge of −1, it has 4 Te at 2.75 Å, where In had 4 Te at 2.80 Å.", "In HSE06 some of the charge is in a band at a charge of 0, so that state is left out.", "These further numbers aren't settled. A state at a charge of 0 isn't counted, since some of the charge is in a band. If it is counted, then by HSE06's own states, at 0 and −1, (0/−1) lies 0.13 eV above the valence-band top. The energy of so spread a hole depends on the cell. At its one k-point, the perfect crystal's highest filled level lies 0.12 eV below the valence-band top, and the hole gains up to 0.10 eV by exchange with itself."]}, "run_times": {"this_property": ["Our DFT code, r²SCAN single point, 2 runs (8 atoms): 8 s (4×4×4 k-mesh) and 15 s (200 k-points) on 4 vCPUs (AMD EPYC).", "Our DFT code, r²SCAN single point with band energies, 3 runs (8 atoms): from 12 s (4×4×4 k-mesh, bands at 23 k-points) to 22 s (4×4×4 k-mesh, bands at 62 k-points) on 4 vCPUs (AMD EPYC), summing to 46 s.", "Our DFT code, HSE06 single point with band energies (8 atoms, 75 k-points, bands at 2 k-points): 67 s on 16 vCPUs (AMD EPYC).", "Our DFT code, r²SCAN DFPT Γ-point phonons, permittivity and Born charges with their ground state (8 atoms, 5×5×5 k-mesh, 7×7×7 k-mesh for the density and further k-points of its own for the field's response): 89 s on 16 vCPUs (AMD EPYC).", "pydefect, finite-size charge corrections, 6 runs: 2 s each on 4 vCPUs, summing to 12 s.", "Its runs, timed or not, include those on the perfect crystal, and the semilocal search for the defect's structures."]}}